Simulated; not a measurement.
{"formula": "FeTiTaO6", "space_group": "P4_2nm", "property": "relaxed structure and formation energy", "method": {"name": "r²SCAN+U (U = 2.5 eV on Fe and 1.4 eV on Ti)", "program": "dft", "known_error": "On oxides and halides with a U in our tests, it missed measured formation enthalpies by 0.03 eV per atom and volumes by 1% on average. Its competing phases and elements may have used any of our builds. Put on one zero, their energies agreed within 0.13 meV per atom in nine of ten, but about one magnetic run in fifty ended in another state."}, "notes": ["A learned potential took the relaxation's first steps, and DFT finished it. No distortion of lower symmetry was looked for, except any that an order of spins or orbitals brings, so the crystal may be unstable against one.", "The values with spin–orbit coupling rest on a further run, with no atom moved and the spins started along c. All the others leave it out.", "The hull is built from a list of measured and predicted phases of these elements, in the same method. Most of those were relaxed by a learned potential and then loosely by DFT, which in a few left the potential's cell as it was.", "The energies of the metals with a U, and of O₂, F₂ and Cl₂, each have a shift that is fitted to measured formation enthalpies.", "A label such as O1 counts that element's sites, in the structure's order.", "The formation energy is relative to Fe's fitted energy, Ti's fitted energy, bcc Ta and O₂'s fitted energy.", "Our list of phases has no other structure of this formula, so none was compared.", "The relaxed crystal is itself among the listed phases, one from the Materials Project.", "Its gap is called direct or indirect in the zone of the magnetic cell, which is twice as large as the crystal's primitive cell and folds its bands.", "In our tests on oxides, the gap in r²SCAN with a U missed measured ones by 0.5 eV on average, and was about as often too wide as too narrow.", "r²SCAN+U can choose the wrong magnetic order, or give one to a crystal that really has none."], "values": {"formation_energy_eV_per_atom": -2.814, "energy_above_hull_meV_per_atom": 14, "band_gap_eV": 2.42, "gap_is_direct": false, "least_direct_gap_eV": 2.45, "density_g_per_cm3": 6.44, "volume_Å3_per_atom": 10.9, "magnetic_order": "antiferromagnetic", "kind_of_order_is_decided_in_this_method": true, "net_moment_μB_per_formula_unit": 0.0, "formation_energy_with_spin_orbit_eV_per_atom": -2.813, "band_gap_with_spin_orbit_eV": 2.42, "dimensions_of_bonding": 3, "is_polar": true, "nearest_neighbours_Å": {"Ti–O": 1.96, "Ta–O": 1.97, "Fe–O": 2.01}, "neighbours": {"Fe": "6 O (2 at 2.01, 2 at 2.02 and 2 at 2.04 Å) [FeO₆ octahedron, angles 80 to 100°]", "Ti": "6 O (2 at 1.96 and 4 at 1.97 Å) [TiO₆ octahedron, angles 80 to 98°]", "Ta": "6 O (2 at 1.97, 2 at 1.98 and 2 at 1.99 Å) [TaO₆ octahedron, angles 80 to 98°]", "O1": "1 Ti at 1.97 Å, 1 Ta at 1.98 Å and 1 Fe at 2.02 Å", "O2": "1 Ti at 1.96 Å, 1 Ta at 1.99 Å and 1 Fe at 2.01 Å", "O3": "1 Ti at 1.97 Å, 1 Ta at 1.97 Å and 1 Fe at 2.04 Å"}, "shortest_distances_of_other_pairs_Å": {"Fe–Ti": 3.01, "Fe–Ta": 3.02, "Ti–Ta": 3.03}, "lowest_mixture_of_other_formulas": [{"formula": "FeTaO4", "space_group": "P2/c", "share_of_atoms": 0.667, "formation_energy_eV_per_atom": -2.592, "structure_is_from": "the Materials Project"}, {"formula": "TiO2", "space_group": "I4_1/amd", "share_of_atoms": 0.333, "formation_energy_eV_per_atom": -3.301, "structure_is_from": "the Materials Project"}], "energy_above_that_mixture_meV_per_atom": 14}, "structure": {"cell": {"a": 4.654, "c": 9.057}, "sites": [["Fe", "2a", 0, 0, 0], ["Ti", "2a", 0, 0, 0.3319], ["Ta", "2a", 0, 0, 0.6661], ["O", "4c", 0.1928, 0.1928, 0.4977], ["O", "4c", 0.1971, 0.1971, 0.1698], ["O", "4c", 0.2004, 0.2004, 0.8282]], "relaxed_in": "r²SCAN+U (U = 2.5 eV on Fe and 1.4 eV on Ti)", "before_relaxation": {"source": "a calculated one from the Materials Project", "space_group": "P4_2nm", "cell": {"a": 4.709, "c": 9.091}, "sites": [["Fe", "2a", 0, 0, 0], ["Ti", "2a", 0, 0, 0.3315], ["Ta", "2a", 0, 0, 0.6661], ["O", "4c", 0.1926, 0.1926, 0.4975], ["O", "4c", 0.1969, 0.1969, 0.17], ["O", "4c", 0.2001, 0.2001, 0.8283]]}}, "notes_on_the_results": {"notes": ["Through its 6 O, Fe shares edges with 1 Ti and 1 Ta, and corners with 4 Ti and 4 Ta. Through its 6 O, Ti shares edges with 1 Fe and 1 Ta, and corners with 4 Fe and 4 Ta. Through its 6 O, Ta shares edges with 1 Fe and 1 Ti, and corners with 4 Fe and 4 Ti.", "The TiO₂ in the mixture lies 8 meV per atom below its usual form, which is in space group P4_2/mnm (COD 9001681).", "Occupations of the d shells' natural orbitals, out of 1 for each spin, with U = 2.5 eV on Fe and 1.4 eV on Ti: Fe, majority 1.00 × 2, 0.99 × 3 and minority 0.26, 0.24, 0.09 × 2, 0.06; Ti, 0.30, 0.29, 0.17, 0.16, 0.13 in both spins."]}, "run_times": {"relaxation_and_ground_state": ["r²SCAN+U single point, 9 runs: from 16 s (18 atoms, 75 k-points, light settings) to 67 s (18 atoms, 192 k-points, spin-polarised) on 4 vCPUs (AMD EPYC), summing to 5.0 min.", "r²SCAN+U single point, 5 runs (36 atoms, spin-polarised): from 17 s (32 k-points, light settings) to 46 s (96 k-points) on 16 vCPUs (AMD EPYC), summing to 2.5 min.", "r²SCAN+U relaxation, 2 runs (18 atoms, spin-polarised): 15 s (75 k-points, 5 steps) and 24 s (100 k-points, 6 steps) on 16 vCPUs (AMD EPYC).", "r²SCAN+U search for the lowest filling of the orbitals (18 atoms, 18 k-points, spin-polarised, light settings): 23 s on 4 vCPUs (AMD EPYC).", "r²SCAN+U single point with band energies, 4 runs (36 atoms, spin-polarised): from 36 s (24 k-points, bands at 14 k-points) to 2.2 min (96 k-points, bands at 71 k-points) on 16 vCPUs (AMD EPYC), summing to 6.5 min.", "r²SCAN+U+SOC single point with band energies (36 atoms, 24 k-points, bands at 14 k-points): 4.8 min on 16 vCPUs (AMD EPYC).", "Together these used 4.2 vCPU-hours."]}}